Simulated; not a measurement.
{"formula": "KBr", "space_group": "Fm-3m", "property": "the electronic and static permittivities, Born charges and optical vibrations at Γ", "method": {"name": "the dielectric response, starting from the crystal as relaxed in revPBE+D3", "program": "our DFT code", "run_in": "revPBE+D3", "as_run": ["Our DFT code calculated the response to a field and the vibrations at Γ by perturbation theory in revPBE+D3, for the relaxed crystal."], "by_quantity": ["birefringence: revPBE+D3, of the electrons alone, at long wavelengths; in size", "refractive index: revPBE+D3, of the electrons alone, at long wavelengths"], "in_general": "Perturbation theory gives the electronic permittivity and, except in most magnets, the Born charges. Where it can't take the ground state's functional, another stands in. Harmonic vibrations give the ions' part. Against measurements, r²SCAN's electronic permittivity was typically 5% off (HSE06's 2%), at worst 31% high or 66% low, and the top frequency 3%. Across 120 crystals, r²SCAN's static permittivity was typically 4% off below 20, and 21% above. Our DFT code gives the electrons' response and force constants. A repeat uses VASP. Our own scripts take slopes where runs give only forces or Berry phases, impose symmetry and sum rules, find the modes, and apply Gonze and Lee's formulas."}, "notes": ["Our DFT code calculated the response to a field and the vibrations at Γ by perturbation theory in revPBE+D3, for the relaxed crystal."], "structure": {"cell": {"a": 6.614}, "sites": [["K", "4a", 0, 0, 0], ["Br", "4b", 0.5, 0.5, 0.5]], "relaxed_in": "revPBE+D3", "starting_structure": "a measured one from the Crystallography Open Database"}, "values": {"electronic_permittivity": 2.5, "static_permittivity": 5.0, "refractive_index": 1.581, "birefringence": 0, "lowest_optical_vibration_at_Γ_in_cm⁻¹": 114, "highest_vibration_at_Γ_without_the_longitudinal_shift_in_cm⁻¹": 114, "highest_vibration_at_Γ_with_the_longitudinal_shift_in_cm⁻¹": 162}, "notes_on_the_results": {"notes": ["Electronic permittivity ε∞, with the ions held: 2.50. Well below the gap and above the vibrations, the mean gives a refractive index of 1.581.", "Born charges in e, as means over directions: K +1.13, Br −1.13.", "Static permittivity, with the ions free and the cell held: 5.05. The ions' part comes from the vibration at 114 cm⁻¹, whose kinetic energy is 67% K and 33% Br.", "Optical vibrations at Γ, without the longitudinal shift, in cm⁻¹: 114* (×3). Those marked * are infrared-active. With the field that a long polar wave brings, the highest frequency in any direction is 162 cm⁻¹."]}, "run_times": {"this_calculation": ["Our DFT code, revPBE+D3 DFPT Γ-point phonons, permittivity and Born charges with their ground state (2 atoms, 5×5×5 k-mesh, 6×6×6 k-mesh for the field's response in a reduced basis): 7 s on 4 vCPUs (Intel Xeon)."]}}